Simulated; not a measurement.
{"formula": "Ba2MnTaO6", "space_group": "I4/mmm", "property": "band gap and magnetic moments under pressure", "method": {"name": "r²SCAN+U (U = 1.7 eV on Mn), from cells of slightly less and more volume with the shape and atoms relaxed, at 0 K", "program": "dft", "known_error": "In our tests of r²SCAN on nine mostly stiff crystals without moments, the gap's dE/d ln V was on average 1.0 eV from the measured one and its dE/dP 7 meV per GPa, though a soft crystal's error per GPa can be many times that, and those tests say nothing of a magnet's slopes."}, "notes": ["The slopes leave out spin–orbit coupling, which can change them.", "The remaining notes are on the crystal's structure and ground state.", "In our tests on oxides, the gap in r²SCAN with a U missed measured ones by 0.5 eV on average, and was about as often too wide as too narrow.", "r²SCAN+U can choose the wrong magnetic order, or give one to a crystal that really has none."], "caution": "The crystal's structure or ground state is in some doubt; see the notes after the results.", "structure": {"cell": {"a": 5.592, "c": 8.615}, "sites": [["Ba", "4d", 0, 0.5, 0.25], ["Mn", "2a", 0, 0, 0], ["Ta", "2b", 0, 0, 0.5], ["O", "4e", 0, 0, 0.2712], ["O", "8h", 0.2462, 0.2462, 0]], "relaxed_in": "r²SCAN+U (U = 1.7 eV on Mn)", "starting_structure": "a calculated one from the Materials Project"}, "values": {"gap_slope_with_pressure_meV_per_GPa": -26.0, "gap_slope_with_log_volume_eV": 3.62, "least_direct_gap_slope_with_log_volume_eV": 2.93, "log_moment_slope_with_log_volume": 0.2, "hydrostatic_bulk_modulus_GPa": 139}, "ground_state": {"method": "r²SCAN+U", "program": "dft", "energy_above_hull_meV_per_atom": 2, "band_gap_eV": 1.03, "band_gap_with_spin_orbit_eV": 1.04, "magnetic_order": "antiferromagnetic"}, "notes_on_the_results": {"notes": ["With 2% less and more volume (steps of 0.02 in ln V), and the shape and atoms relaxed, in the same magnetic order, the pressure changes by +2.96 and −2.60 GPa, which is a bulk modulus of 139 GPa. Each 1% of volume changes a by 0.19% and c by 0.61%.", "The r²SCAN+U gap changes by −78 meV when squeezed and by +67 meV when stretched, so dE/d ln V is 3.62 eV and dE/dP is −26.0 meV per GPa.", "The least direct gap changes by −64 meV when squeezed and by +53 meV when stretched, so its dE/d ln V is 2.93 eV and its dE/dP is −21.0 meV per GPa.", "The integral of the spin density's size, which is 0.42 μB per atom, changes by −0.41% when squeezed and by +0.41% when stretched, so d ln m/d ln V is 0.20.", "The remaining notes are on the crystal's structure and ground state.", "In rougher runs, whose k-points may differ, another magnetic order has nearly the lowest one's energy, and a gap in r²SCAN+U that is about 0.8 eV wider."]}, "run_times": {"this_property": ["r²SCAN+U relaxation in a fixed cell, 6 runs (20 atoms, 150 k-points, spin-polarised): from 21 s (3 steps) to 42 s (4 steps) on 16 vCPUs (AMD EPYC), summing to 2.9 min.", "r²SCAN+U single point with band energies, 3 runs (20 atoms, 150 k-points, bands at 42 k-points, spin-polarised): 19 to 24 s each on 16 vCPUs (AMD EPYC), summing to 65 s.", "Together these used 63 vCPU-minutes."]}}